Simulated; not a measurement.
{"formula": "ZrPtAl", "space_group": "P-62m", "property": "surface energy and work function", "of": {"face": "(0 0 0 1)", "terminations": ["Pt2Al3, with Zr3Pt at 1.99 Å beneath it as cut", "Zr3Pt, with Pt2Al3 at 1.99 Å beneath it as cut"]}, "method": {"name": "r²SCAN on a slab", "program": "dft", "known_error": "In our r²SCAN tests, work functions were 0.2 eV too low on average and up to 0.7 (37 faces of 16 crystals), and five elements' mean surface energies within 21% of measurement; compounds' are untested."}, "notes": ["The surface stress is rough: in our test on one face of a metal, it went from 0.8 to 1.9 N/m with the mesh and the thickness.", "The cut breaks 22.5 Zr–Al (3.04 to 3.16 Å), 15.0 Zr–Pt (2.86 Å) and 7.5 Pt–Al (2.61 Å) bonds per nm², for the two new faces together.", "The slab's two sides differ, so its energy and stress are their means, and any pair of numbers is in the order of the terminations.", "The slab is bare and stoichiometric. A learned potential (PET-OMat) chose its cut and starting positions, from which r²SCAN relaxed it, with its middle held. A reconstruction may have been missed, and no other thickness was tried.", "The values leave out spin–orbit coupling."], "structure": {"cell": {"a": 6.801, "c": 3.984}, "sites": [["Zr", "3f", 0.4145, 0, 0], ["Pt", "1a", 0, 0, 0], ["Pt", "2d", "1/3", "2/3", 0.5], ["Al", "3g", 0.7524, 0, 0.5]], "relaxed_in": "r²SCAN", "starting_structure": "a calculated one from the Materials Project", "slab": {"atoms": 27, "thickness_A": 12.0, "surface_cell": {"a": 6.8, "b": 6.8, "gamma": 120.0}}}, "values": {"mean_surface_energy_J_per_m2": 2.08, "work_function_eV": [4.76, 4.05], "mean_tensile_surface_stress_averaged_over_directions_N_per_m": 1.5, "outer_atoms_move_out_from_slab_middle_A": [{"Pt": -0.1, "Al": 0.0}, {"Zr": -0.16, "Pt": -0.06}]}, "ground_state": {"method": "r²SCAN", "program": "dft", "energy_above_hull_meV_per_atom": 0, "magnetic_order": "none"}, "run_times": {"this_property": ["The learned potential PET-OMat, first guess at the structure, which DFT may not use (9 atoms): 15 s on 4 vCPUs (Intel Xeon).", "The learned potential PET-OMat, screening and relaxations of candidate slabs, 3 runs (at most 112 atoms): from 22 s (1 face) to 4.8 min (11 faces) on 16 vCPUs, summing to 5.9 min.", "r²SCAN relaxation in a fixed cell, 3 runs (cell with vacuum, 6 steps): from 29 s (27 atoms, 36 k-points) to 1.8 min (45 atoms, 25 k-points) on 16 vCPUs (AMD EPYC), summing to 3.7 min.", "r²SCAN single point, 3 runs (cell with vacuum): from 21 s (27 atoms, 64 k-points) to 73 s (45 atoms, 49 k-points) on 16 vCPUs (AMD EPYC), summing to 2.6 min.", "r²SCAN single point, 3 runs (9 atoms): from 23 s (1,088 k-points) to 1.7 min (1,274 k-points) on 4 vCPUs (AMD EPYC), summing to 3.7 min.", "Together these used 3.5 vCPU-hours.", "These runs were for 3 cuts of its faces together."]}}